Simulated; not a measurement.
{"formula": "EuAg2SiS4", "space_group": "I222", "property": "orbital make-up of the electronic states", "method": {"name": "r²SCAN, with Löwdin's projections of the states", "program": "our DFT code", "known_error": "In our tests on 61 crystals, our DFT code and VASP agreed within 0.05 eV on a centre and 1 point on a share nine times in ten, but another choice of orbitals often changes a share by 10 to 60% of itself, and typically moves a centre by 0.1 eV, or by 0.3 for an early metal's d and 0.7 for a metal's p."}, "notes": ["Our DFT code projects the states on free atoms' orbitals, made orthogonal by Löwdin's method, and our own script averages over energy, so counts and shares are approximate.", "A shell's centre is the mean energy of the middle 80% of its filled states, over all its element's atoms, and its marks are the means around their 10% and 90% points. Its count includes its share of the bonds, so a formally empty shell has one too.", "Energies are from the valence-band top, and states are counted down to −12 eV, or −17 for Eu 5d, Si 3p and S 3p. A shell may have gaps between its marks, so its centre is a mean and needn't be a level. Weight in a distant band can pull a mark far out, and the centre too.", "The shares of the highest filled and the lowest empty state are means over any states that are degenerate with them. Those within 0.3 eV can differ, since a flatter band nearby can outweigh that state.", "The d shell of Eu is wide enough to take in part of the neighbours' states, so its weight in the filled states can be too high.", "These states are calculated without spin–orbit coupling, which would split Eu 4f.", "The remaining notes are on the crystal's structure and ground state.", "r²SCAN can make the volume of a compound of divalent Eu 5% too small.", "r²SCAN puts europium's filled 4f states too high, so the real gap may be much wider than r²SCAN's.", "r²SCAN can choose the wrong magnetic order, or give one to a crystal that really has none."], "caution": "Some of these results are doubtful; see the notes after them.", "structure": {"cell": {"a": 6.78, "b": 6.811, "c": 7.491}, "sites": [["Ag", "4i", 0, 0, 0.2958], ["Eu", "2b", 0.5, 0, 0], ["Si", "2d", 0, 0.5, 0], ["S", "8k", 0.1823, 0.3159, 0.1604]], "relaxed_in": "r²SCAN", "starting_structure": "a calculated one from the Open Quantum Materials Database"}, "values": {"filled_shells": {"Ag 4d": {"electrons_per_atom": 9.8, "centre_eV": -4.72, "lower_mark_eV": -6.0, "upper_mark_eV": -3.0}, "Eu 5d": {"electrons_per_atom": 1.2, "centre_eV": null, "lower_mark_eV": null, "upper_mark_eV": -2.6}, "Eu 4f": {"electrons_per_atom": 7.0, "centre_eV": -0.06, "lower_mark_eV": -0.1, "upper_mark_eV": 0.0}, "Si 3p": {"electrons_per_atom": 2.2, "centre_eV": null, "lower_mark_eV": null, "upper_mark_eV": -4.1}, "S 3p": {"electrons_per_atom": 4.8, "centre_eV": -4.46, "lower_mark_eV": -7.1, "upper_mark_eV": -2.2}}, "shares_within_0.3_eV_of_the_valence_band_top_percent": {"Eu 4f": 98, "S 3p": 1}, "shares_within_0.3_eV_of_the_conduction_band_bottom_percent": {"S 3p": 12, "Eu 5d": 9, "Ag 4d": 5, "the rest": 74}, "shares_of_the_highest_filled_state_percent": {"Eu 4f": 97, "S 3p": 2, "Eu 5d": 1}, "shares_of_the_lowest_empty_state_percent": {"S 3p": 8, "Ag 4d": 5, "Eu 5d": 3, "the rest": 83}, "other_spins_edge_below_the_valence_band_top_eV": 0.34, "other_spins_edge_above_the_conduction_band_bottom_eV": 0.05, "top_and_bottom_have_opposite_spins": false}, "ground_state": {"method": "r²SCAN", "program": "our DFT code", "energy_above_hull_meV_per_atom": 0, "magnetic_order": "ferromagnetic", "kind_of_order_is_decided_in_this_method": false}, "notes_on_the_results": {"notes": ["Part of Eu 5d lies far down, among the s bands, which pull its lower mark down to −14.7 eV, and can pull its centre too, which comes out at −5.93 eV, so neither is given as a value.", "Part of Si 3p lies far down, among the s bands, which pull its lower mark down to −14.4 eV, and can pull its centre too, which comes out at −8.65 eV, so neither is given as a value.", "The rest of the states lies in shells that aren't named, such as most elements' outer s, or in no orbital, as between the atoms. At the conduction-band bottom it is so large that the named shells are a poor description. Most metals' empty p shells aren't projected on, so their neighbours' counts and shares take in part of that weight.", "The remaining notes are on the crystal's structure and ground state.", "The magnetic order is undecided, since the lowest states are too close to rank with confidence."]}, "run_times": {"this_property": ["Our DFT code, r²SCAN single point with density of states (8 atoms, 6×6×6 k-mesh, 12×12×12 k-mesh for the density of states, spin-polarised): 72 s on 16 vCPUs (AMD EPYC)."]}}